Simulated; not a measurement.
{"formula": "SiC", "space_group": "P6_3mc", "property": "band gap", "method": {"name": "HSE06, without phonons or spin–orbit coupling, but for the values that name the coupling", "program": "our DFT code", "known_error": "In our tests on 150 semiconductors to which it gave 1 to 4 eV, HSE06 missed the measured gap by 0.3 eV on average, and was up to about 1 eV too narrow in ionic ones."}, "caution": "The crystal's structure or ground state is in some doubt; see the notes after the results.", "structure": {"cell": {"a": 3.075, "c": 5.048}, "sites": [["Si", "2b", "1/3", "2/3", 0], ["C", "2b", "1/3", "2/3", 0.3758]], "relaxed_in": "r²SCAN", "starting_structure": "a measured one from the Crystallography Open Database"}, "values": {"band_gap_eV": 3.16, "gap_type": "indirect", "valence_top_at": "Γ", "conduction_bottom_at": "K", "least_direct_gap_eV": 5.06, "least_direct_gap_at": "M", "band_gap_with_spin_orbit_eV": 3.16}, "measured": ["The measured band gap is 3.33 eV, the lowest indirect exciton gap, at an unstated temperature, taken here to be of the form with space group P6_3mc (quoted by Adachi, Optical Constants of Crystalline and Amorphous Semiconductors, 1999).", "A measured gap includes the effects of vibrations and of spin–orbit coupling, which usually narrow it, and an optical one is lower again by the exciton's binding. Where the gap is indirect, a value that isn't said to be direct or indirect may be the lowest direct gap.", "Measured: band gap 3.3 eV (2H).", "Measured: band gap 3.2 eV (2H).", "Measured on SiC (cubic, F-43m): smallest direct gap 6.0 eV (300 K).", "Measured on SiC (3C, F-43m): smallest direct gap 6.0 eV (298 K)."], "ground_state": {"method": "r²SCAN", "program": "our DFT code", "energy_above_hull_meV_per_atom": 0, "band_gap_eV": 2.65, "magnetic_order": "none"}, "notes_on_the_results": {"notes": ["Spin–orbit coupling doesn't change the gap in r²SCAN on this structure, and so is taken not to change HSE06's.", "The remaining notes are on the crystal's structure and ground state.", "Another structure of this formula is level with the crystal within the error of its estimate. The estimate rests on a stored DFT result in VASP's r²SCAN, shifted by a fit to the scale of our DFT code's r²SCAN. Only the shift depends on a structure that a learned potential relaxed."]}, "run_times": {"this_property": ["Our DFT code, HSE06 single point with band energies (4 atoms, 320 k-points, bands at 1 k-point): 7 s on 16 vCPUs (AMD EPYC).", "Our DFT code, r²SCAN+SOC single point with band energies (4 atoms, 320 k-points, with a search for the band edges): 15 s on 4 vCPUs (Intel Xeon).", "Together these used 2.9 vCPU-minutes.", "Of these, the runs added for a study of the band edges with spin–orbit coupling used 60 vCPU-seconds."]}}